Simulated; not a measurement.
{"formula": "MoNi4Ru", "space_group": "C2/m", "property": "relaxed structure and formation energy", "method": {"name": "r²SCAN", "program": "dft", "known_error": "On magnetic metals in our tests, it missed measured formation enthalpies by 0.08 eV per atom and volumes by 2% on average. Its competing phases and elements may have used any of our builds. Put on one zero, their energies agreed within 0.13 meV per atom in nine of ten, but about one magnetic run in fifty ended in another state."}, "notes": ["A learned potential took the relaxation's first steps, and DFT finished it. No distortion of lower symmetry was looked for, except any that an order of spins or orbitals brings, so the crystal may be unstable against one.", "The hull is built from a list of measured and predicted phases of these elements, in the same method. Most of those were relaxed by a learned potential and then loosely by DFT, which in a few left the potential's cell as it was.", "In our tests the cohesive energies of 22 transition metals missed by 0.4 eV per atom on average, and a compound carries its elements' errors in proportion.", "The states at the Fermi level are averaged over about 0.1 eV.", "A label such as Ni1 counts that element's sites, in the structure's order.", "The formation energy is relative to bcc Mo, ferromagnetic fcc Ni and hcp Ru.", "Our list of phases has no other structure of this formula, so none was compared.", "The calculation leaves out spin–orbit coupling, which is strong on Ru, and can change or remove the moments, and with them the order and any gap."], "caution": "Some of these results are doubtful; see the notes after them.", "structure": {"cell": {"a": 4.462, "b": 7.572, "c": 4.442, "beta": 109.94}, "sites": [["Mo", "2a", 0, 0, 0], ["Ni", "4g", 0, 0.3331, 0], ["Ni", "4h", 0, 0.1685, 0.5], ["Ru", "2d", 0, 0.5, 0.5]], "relaxed_in": "r²SCAN", "before_relaxation": {"source": "a calculated one from the Alexandria database", "space_group": "C2/m", "cell": {"a": 4.505, "b": 7.661, "c": 4.485, "beta": 109.63}, "sites": [["Mo", "2a", 0, 0, 0], ["Ni", "4g", 0, 0.3334, 0], ["Ni", "4h", 0, 0.1683, 0.5], ["Ru", "2d", 0, 0.5, 0.5]]}}, "values": {"formation_energy_eV_per_atom": 0.028, "energy_above_hull_meV_per_atom": 66, "cohesive_energy_eV_per_atom": 5.06, "band_gap_eV": 0.0, "states_at_fermi_level_per_eV_per_atom": 1.0, "unenhanced_sommerfeld_coefficient_mJ_per_K2_per_mol_of_atoms": 2.35, "density_g_per_cm3": 10.16, "volume_Å3_per_atom": 11.76, "magnetic_order": "ferromagnetic", "kind_of_order_is_decided_in_this_method": false, "net_moment_μB_per_formula_unit": 0.82, "dimensions_of_bonding": 3, "is_polar": false, "nearest_neighbours_Å": {"Ni–Ru": 2.51, "Mo–Ni": 2.52}, "neighbours": {"Mo": "10 Ni (2 at 2.52 and 8 at 2.56 Å) and 2 Ru at 2.56 Å [cuboctahedron]", "Ni1": "3 Mo (1 at 2.52 and 2 at 2.56 Å), 7 Ni (1 at 2.53, 2 at 2.55 and 4 at 2.56 Å) and 2 Ru at 2.56 Å [cuboctahedron]", "Ni2": "3 Ru (1 at 2.51 and 2 at 2.57 Å), 7 Ni (5 at 2.55 and 2 at 2.56 Å) and 2 Mo at 2.56 Å [cuboctahedron]", "Ru": "10 Ni (2 at 2.51, 4 at 2.56 and 4 at 2.57 Å) and 2 Mo at 2.56 Å [cuboctahedron]"}, "lowest_mixture_of_other_formulas": [{"formula": "MoNi3", "space_group": "Pmmn", "share_of_atoms": 0.571, "formation_energy_eV_per_atom": -0.054, "structure_is_from": "the Materials Project"}, {"formula": "Ni", "share_of_atoms": 0.238}, {"formula": "MoRu7", "space_group": "P-3m1", "share_of_atoms": 0.191, "formation_energy_eV_per_atom": -0.035, "structure_is_from": "our own calculations"}], "energy_above_that_mixture_meV_per_atom": 66}, "notes_on_the_results": {"notes": ["The magnetic order is undecided, since the lowest states are too close to rank with confidence. DFT often gives a metal weak moments that the real one lacks, so this one's may not be real."]}, "run_times": {"relaxation_and_ground_state": ["The learned potential PET-OMat, first guess at the structure, which DFT may not use (6 atoms): 6 s on 4 vCPUs (AMD EPYC).", "r²SCAN single point, 6 runs (6 atoms): from 12 s (8×8×8 k-mesh, light settings) to 43 s (1,452 k-points) on 4 vCPUs (Intel Xeon), summing to 2.7 min.", "r²SCAN single point, 7 runs (spin-polarised): from 17 s to 50 s (both of those: 12 atoms, 256 k-points, light settings) on 16 vCPUs, summing to 3.0 min.", "r²SCAN relaxation, 3 runs: from 24 s (6 atoms, 1,452 k-points, 5 steps) to 63 s (12 atoms, 726 k-points, spin-polarised, 4 steps) on 16 vCPUs (Intel Xeon), summing to 1.9 min.", "r²SCAN single point, 6 runs (12 atoms, 256 k-points, spin-polarised, light settings): 24 to 97 s each on 16 vCPUs, summing to 5.5 min.", "r²SCAN single point with band energies, 2 runs (6 atoms, 1,452 k-points, bands at 470 k-points, spin-polarised): 16 s each on 16 vCPUs (AMD EPYC).", "Together these used 3.1 vCPU-hours."]}}